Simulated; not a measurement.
{"film": "W", "face": "W(110)", "precursor": "WCl5", "co_reactants": ["O2", "H2"], "about": "A calculated cycle of thermal atomic layer deposition (ALD), in growth on one face of the film itself, so it says nothing of nucleation on another material. Its values are calculated, and use a measurement only where they say so. The precursor and the process may never have been tried, and volatility wasn't calculated. * marks an adsorbed species, (g) a gas and (s) a solid. Formulas show which atoms are joined, and no multiple bonds.", "caveat": "In rev-vdW-DF2's tests of this slab with Cl, CO and an adatom, a finer k-mesh than the energies' moved an energy of adsorption by up to 0.04 eV (2.1%), a wider cell (where the site was the same) by 0.010 eV (0.5%), and more held layers by 0.02 eV (0.8%), where the percentages are of those energies' mean size.", "series": ["Thermal ALD on W(110) with O2 and then H2, in which the metal's precursor changes", "Thermal ALD on W(110) from WCl5, in which the co-reactant changes", "Thermal ALD from WCl5 and O2 and then H2, in which the film or its face changes"], "conditions": "WCl5 at 10 Pa for 2 s, then O2 at 100 Pa for 10 s, then H2 at 100 Pa for 10 s, each followed by 5 s in vacuum.", "method": {"slab": "The slab was cut from the crystal at rev-vdW-DF2's lattice (a = 3.172 Å), and is 6.7 Å thick, with its lowest 50% of atoms held.", "dft": "Plane-wave PAW DFT in our DFT code. Each adsorbed fragment and each step was calculated alone on a slab about 11 to 14 Å wide. Learned potentials proposed poses and paths, and rev-vdW-DF2 gave the structures and the adsorbates' harmonic vibrations. r²SCAN+rVV10, optB88-vdW and RPBE are single points on those. optB88-vdW is close kin to rev-vdW-DF2, so their agreement shows little. RPBE has no dispersion, and can leave a molecule unbound on those structures, which acts as a false barrier to its landing, so its kinetics means little for bulky precursors.", "network": "The steps were listed by rule: the loss of each ligand, the scissions of small fragments, chosen transfers of H and of ligands, and the ways to volatile products. A step outside that list may be faster. A metal complex or silane that any of our cycles doses is taken only in the pose in which it lands, even where a step makes it on the face. Some have a form that is lower by 0.2 to about 2 eV, so such a step can be far too slow.", "rates": "Harmonic transition-state theory, on the adsorbates' own modes less a saddle's lowest, with those under 50 cm⁻¹ raised to that, and ideal gases with their full entropy. There's no tunnelling, and equivalent paths count once. Diffusion and a molecule's landing in its adsorbed state are assumed to have no barrier. An atom joins or leaves a solid, with no barrier, as a bare adatom. On a flat face a lone one usually lies well above the solid, so the last ligand may leave more easily at a real step or island. A metal atom can also do so with one of the face's O, as at a kink, and in a further run with one halogen. Either can give etching, which may or may not be real. Where DFT's layers of a compound film's own elements, or of Al or Zn, gather into islands, atoms also pass straight between those and the solids, which can speed etching as well as growth, though a step's values are a lone adatom's. Other atoms first have to leave theirs.", "simulation": "Our own mean-field rate equations, with 15 sites a nm² and nothing fitted to measurements, ran from the clean face for up to 100 cycles. Residues can go on building up for thousands, so even a growth that isn't marked as still changing may later fall, or stop. By-products never return, one with a metal, Si or B but no C or H leaves no faster than its vapour pressure in that functional allows (where it isn't also a reactant, and the calculated solids and 100 Pa of O2 can make it up; RPBE's is often many powers of ten above the others', and can give false etching), and the face keeps its structure. In a cycle, residues stay on top and block the face, and a solid that their chemical potentials favour is only noted. The precursor was also run by itself, on the steps that all its cycles on this face share, and once more with its metal's carbides, nitrides, oxides and phosphides free to grow and one atomic layer of the film within reach. Any carbon of its own can also become graphite, with no barrier, in a third such run, and in no other. In those three its own O, and its N except on a nitride, are crowded as its other fragments are. No other solid has a surface of its own, so the model can miss the growth of an oxide that ends a real window. The cycles ended sooner only where they repeated exactly, or were very slow to integrate. Any others are marked as still changing if their deposit varied by over 5% plus 0.005 atoms a nm² in the last 30, unless they swing. A swing's mean can depend on the time steps. Bare foreign adatoms that are under 1e-20 a site name no solid, unless the face also holds islands of them, or bare carbon chains.", "crowding": "A fragment's binding weakens as in DFT's layers of it, or of one with the same two or more atoms other than H, and steeply beyond the densest, which a small cell can make too sharp for a large ligand. Any other, and NH3, is raised by the layer's spreading pressure times its van der Waals footprint, and if it's volatile by at most its binding. Any attraction in DFT's layers is left out, unless single atoms gather into islands. A gas with a calculated vapour pressure counts as volatile above 1e-4 Pa, a sharp switch that can itself start or stop the growth. Only this cycle's own layers lend their curves, so another cycle on this face may crowd the same fragment differently. A molecule that may lie on top of the layer takes almost no room, so one that evaporates slowly can pile up past a layer. A metal complex's saddle is raised as its reactants are, and any other by the mean of its two sides. There are no hydrogen bonds between unlike species, so NH3 and H2O are hindered too much. In 5678 of our rev-vdW-DF2 calculations of a fragment or a saddle in a layer of another, made after this rule was chosen, the mean rise was 0.52 eV, and 0.80 eV by this rule, whose mean error was 0.50 eV (77% of the rises' mean size). 40% of those layers were of O, CO, Cl or F, and 75% on pure metals. A full layer can jam, since a step's products need their whole size in it, which can give a false lack of growth. Growth can be very sensitive to those sizes: making one residue 7% smaller cut one cycle's a hundredfold, and giving fragments that differ only in H their own sizes, in place of one, moved some onsets by over 200 K, in several functionals alike. The model also assumes that H crowds only H, that bare metal atoms crowd only each other, that a co-reactant's own O, N, halogen, Si, B, Al or Zn species crowd only each other (but for O beside a halide or oxide precursor), and that all the rest crowd each other. In DFT's layers those groups do crowd each other. The assumption stands in for a real layer's defects and for reactions on top of it, so the groups' amounts can add up to more than a real face holds. One further run has a single group."}, "checks_against_measurements": ["This model missed our pass mark against published processes (70% of each outcome right, and temperatures within 50 K, better than guessing their median and 75% in order). So did an earlier version, whose cases guided its changes. It ran at its own doses, on flat faces, and is fitted to no case, but wasn't built blind to any. Growth counted, self-limited or not, at any temperature that the paper tried, unless one foreign solid stayed favoured. The figures are rev-vdW-DF2's. Its new cases are too few for a pass. Of 6 processes that grew the metal, it grew it in 3, but all of those are just old cases with one more dose. In 6 that grew an oxide or a nitride, it grew no metal, but nothing else either. For 7 precursors, its temperatures of decomposition were a mean 219 K from the published ones (42% of the absolute temperature; +162 K with its sign), or 120 K (23%; +40 K) if their carbon can become graphite, against 85 K for guessing their median. Many of the published ones are only upper bounds, and one is disputed. On the old cases, which are no test of the changes, it grew the metal in 19 of the 24 that did (RPBE in 4, and rev-vdW-DF2 in 2 if every adsorbate crowds every other), and wrongly in 3 of the 11 that didn't. It was off by 78 K (16%; +58 K) in 18 lowest reported temperatures of growth, against 47 K for guessing, and by 267 K (50%; +255 K) in 8 of decomposition, or 126 K (24%; +37 K) with graphite, against 86 K. Temperatures outside 50 to 650 °C count as those ends, and without graphite 9 of the 15 precursors didn't decompose below 650 °C. Most of the processes that grew the metal burn the ligands of Ru, Rh or Ir, and none confirms the model's growth from a chloride, or of a silicide or an aluminide.", "The model also missed our pass mark on published processes for Co, Cu, Ni, Pt, W and four nitrides, with no silicide or aluminide among them. They were listed beforehand, but the model was then changed after runs on closely related cycles, and a few weren't calculated. In rev-vdW-DF2 it grew the metal in 13 of 15 that did (7 if every adsorbate crowds every other, and 4 in RPBE), though two of those were only a Cu precursor's own decomposition. The count stayed at 13 until more of nitrogen's steps were added, which made it 14, but that came after these results had been seen, so the gain is no test. It grew the metal in just 2 of 12 more that had been set aside as poorer tests. It grew a conducting nitride in 2 of 10 that did, and only from 450 °C. Of 28 that gave an oxide, another nitride or nothing, it wrongly grew the conductor in 11 (4 with that crowding), and nothing in 14. With O₂ or O₃ as the only co-reactant, all 12 processes of Co, Cu, Ni and W really gave oxides, but it gave the metal in 7. It was off by a mean 122 K (23% of the absolute temperature; +89 K with its sign) in 11 lowest reported temperatures of growth, most of all on the nitrides, against 79 K for guessing their median. In 11 temperatures of decomposition, many only bounds and none on Cu or Ni, it was off by 264 K (51%; +264 K), or 135 K (26%; +84 K) with graphite, against 66 K. Those figures count as 650 °C the 2 that didn't grow below that, and the 7 that didn't decompose (1 with graphite).", "Against the tabulated enthalpies of 26 whole reactions of 12 precursors (halides, carbonyls and RuO₄), for each molecule of precursor, the mean absolute error was 1.57 eV (47% of the mean size) in rev-vdW-DF2, 1.59 (47%) in r²SCAN+rVV10, 1.94 (57%) in optB88-vdW and 1.76 (52%) in RPBE. Every one was too far uphill in every method, so the methods' spread doesn't show this error. VASP repeated three of them in all but RPBE, and was a further 0.05 to 0.36 eV uphill (2% to 13% of the error). In rev-vdW-DF2, 93 differences between them of over 0.3 eV (5.1 on average) were 15% off, and 95% had the right sign. So rev-vdW-DF2 missed our pass mark (0.5 eV and 15%). For 3 that burn two precursors' ligands, the mean absolute error was 5.53 eV (8.9% of the mean size) in rev-vdW-DF2, 4.46 (7.1%) in r²SCAN+rVV10, 5.67 (9.1%) in optB88-vdW and 4.88 (7.8%) in RPBE. So rev-vdW-DF2 missed our pass mark (the same).", "Against 15 barriers of small molecules on Ru, Rh, Ir and NiAl, derived from measurements (three are those of functionals that match molecular beams, one of them RPBE), the mean absolute error was 0.41 eV (46% of the mean size) in rev-vdW-DF2, 0.50 (55%) in r²SCAN+rVV10, 0.35 (39%) in optB88-vdW and 0.16 (18%) in RPBE. On average rev-vdW-DF2 put the 7 from the gas 0.56 eV (77%) too low, the 5 splittings on the surface 0.29 eV (31%) too low and the 3 recombinations 0.28 eV (22%) too high. In rev-vdW-DF2, 29 differences between them of over 0.2 eV (0.87 on average) were 58% off, and 86% had the right sign. So rev-vdW-DF2 missed our pass mark (0.2 eV and 25%, with differences under 50% off and 85% right in sign). RPBE met it. Trends between faces are barely tested. No measured case had a halogen, a precursor or a large ligand, or was on Mo or a silicide.", "Against 9 binding energies of H, O and small molecules on Ru, Rh and Ir, derived from measurements, the mean absolute error was 0.33 eV (29% of the mean size) in rev-vdW-DF2, 0.49 (43%) in r²SCAN+rVV10, 0.33 (29%) in optB88-vdW and 0.29 (25%) in RPBE. In rev-vdW-DF2, all of them were too strong. RPBE's error is mostly that of NH₃ and two alkanes, which it binds too weakly or not at all. In rev-vdW-DF2, 7 differences between them of over 0.2 eV (0.61 on average) were 25% off, and 100% had the right sign. So rev-vdW-DF2 missed our pass mark (0.2 eV and 25%, with differences under 50% off and 85% right in sign). Trends between faces are barely tested. No measured case had a halogen, a precursor or a large ligand, or was on Mo or a compound."], "this_network": {"fragments": 24, "steps": {"with a saddle": 25, "with no saddle on their lowest proposed path": 3, "with an estimated top": 3, "dropped, since a fragment of theirs falls apart by itself": 1, "left out for want of a value": 1}, "layers": 4, "left_out": ["H2* + Cl* → HCl* + H*"]}, "how_steps_are_given": "Each functional's list is the reaction energy and the barrier (electronic, in eV), and log10 of the rate constant per second at 200, 300 and 400 °C. All are for the bare face, and count from reactants that lie apart, so crowding changes them. A rate is the constant times each reactant's coverage, and a landing's is for one site at its dose's pressure. The bonds and the prefactor are rev-vdW-DF2's, and the prefactor goes with the electronic barrier at 300 °C. The lists of fastest steps rank only scissions, chosen transfers and desorption, and not additions or most other reverse steps, which may be faster.", "cycle": {"simulation": "rev-vdW-DF2's at 400 °C", "outcome": "no growth of W, with solid W17O47 favoured", "route": "A closed route for one unit of film, which doesn't run at any useful rate. It's pieced together from the commonest steps in any of that simulation's cycles, with a preference for taking up a co-reactant and for ordinary by-products. On balance this route takes up no O2.", "net": {"reaction": "WCl5(g) + 5/2 H2(g) → W(s) + 5 HCl(g)", "electronic energy, and free energy at 200, 300 and 400 °C with each gas at 1 bar, in eV": {"rev-vdW-DF2": [0.7, -0.3, -0.51, -0.72], "r²SCAN+rVV10": [0.76, -0.25, -0.45, -0.66], "optB88-vdW": [1.07, 0.07, -0.14, -0.35], "RPBE": [0.53, -0.47, -0.68, -0.89]}, "agreement": "The functionals agree on the sign at 300 °C, where they differ by up to 0.54 eV, or 121% of its mean size.", "by_other_methods": {"about": "Enthalpy at 298 K, partly from measurement. The gases and the solid's free atoms are in each method, in Gaussians, with rev-vdW-DF2's vibrations. The atoms condense by their elements' measured enthalpies of sublimation (CRC Handbook, 2000), and a compound forms from its elements in rev-vdW-DF2. It has no spin–orbit coupling, whose lowering of a heavy atom would put deposition further downhill. No rate or simulation uses it. Against the tabulated enthalpies of 12 reductions of gaseous halides and oxides by H₂, the mean absolute error was 0.46 eV (20% of the mean size) in ωB97M-V, 0.55 (23%) in ωB97M(2) and 0.35 (15%) in CCSD(T). So ωB97M-V missed our pass mark (0.5 eV and 15%). On the 26 reactions by which the slabs' methods were checked, the mean absolute error was 0.72 eV (21% of the mean size) in ωB97M-V, 0.85 (25%) in ωB97M(2) and 0.32 (9.4%) in CCSD(T). On the 3 that burn ligands, the mean absolute error was 1.68 eV (2.7% of the mean size) in ωB97M-V, 1.68 (2.7%) in ωB97M(2) and 0.32 (2.1%) in CCSD(T) (on the 1 that gave a value). No scored case had Rh or Ir.", "enthalpy_at_25_°C_eV": {"CCSD(T)": -0.13, "ωB97M-V": -0.28, "ωB97M(2)": 0.24}}}, "doses": [{"dose": "WCl5", "sum": "WCl5(g) + 5 H* → W(s) + 5 HCl(g)", "steps": [{"step": "WCl5(g) → WCl5*", "rev-vdW-DF2": [-5.7, 0.0, 3.6, 3.6, 3.6], "r²SCAN+rVV10": [-6.14, 0.0, 3.6, 3.6, 3.6], "optB88-vdW": [-5.54, 0.0, 3.6, 3.6, 3.6], "RPBE": [-3.6, 0.0, 3.6, 3.6, 3.6]}, {"step": "WCl5* → WCl4* + Cl*, with no saddle by assumption", "note": "Many starts of WCl5* fell apart as they relaxed on the learned potential PET-MAD, so the simulation lets it split and rejoin with no saddle, beside any path that has one. DFT didn't test that.", "reaction_energy_eV": {"rev-vdW-DF2": -0.87, "r²SCAN+rVV10": -0.96, "optB88-vdW": -0.84, "RPBE": -0.74}}, {"step": "WCl4* → WCl3* + Cl*", "note": "In DFT further bonds parted beyond its top.", "rev-vdW-DF2": [-0.52, 0.02, 12.6, 12.6, 12.6], "r²SCAN+rVV10": [-0.58, 0.0, 12.8, 12.8, 12.8], "optB88-vdW": [-0.53, 0.03, 12.5, 12.5, 12.6], "RPBE": [-0.84, 0.07, 12.1, 12.2, 12.3], "bonds_at_the_saddle": "W–Cl 2.79 Å", "log10_prefactor": 12.8}, {"step": "WCl3* → WCl2* + Cl*", "rev-vdW-DF2": [-0.89, 0.41, 8.5, 9.3, 9.8], "r²SCAN+rVV10": [-1.0, 0.43, 8.3, 9.1, 9.6], "optB88-vdW": [-0.84, 0.41, 8.5, 9.3, 9.8], "RPBE": [-0.68, 0.56, 6.9, 7.9, 8.6], "bonds_at_the_saddle": "W–Cl 2.46 Å", "log10_prefactor": 12.8}, {"step": "WCl2* → WCl* + Cl*", "rev-vdW-DF2": [0.08, 0.74, 5.3, 6.7, 7.7], "r²SCAN+rVV10": [-0.05, 0.8, 4.7, 6.2, 7.3], "optB88-vdW": [0.09, 0.75, 5.3, 6.7, 7.7], "RPBE": [-0.1, 0.79, 4.8, 6.3, 7.3], "bonds_at_the_saddle": "W–Cl 3.09 Å", "log10_prefactor": 13.2}, {"step": "WCl* → W* + Cl*", "rev-vdW-DF2": [-0.03, 0.47, 7.5, 8.4, 9.0], "r²SCAN+rVV10": [-0.03, 0.55, 6.6, 7.6, 8.3], "optB88-vdW": [0.03, 0.49, 7.3, 8.2, 8.8], "RPBE": [0.32, 0.77, 4.3, 5.7, 6.7], "bonds_at_the_saddle": "W–Cl 2.92 Å", "log10_prefactor": 12.5}, {"step": "Cl* + H* → HCl*", "times": "5", "rev-vdW-DF2": [2.37, 2.38, -10.8, -6.2, -2.9], "r²SCAN+rVV10": [2.64, 2.66, -13.6, -8.5, -4.9], "optB88-vdW": [2.33, -10.2, -5.7, -2.5], "RPBE": [2.18, 2.19, -8.7, -4.5, -1.5], "bonds_at_the_saddle": "Cl–H 1.32 Å", "log10_prefactor": 14.8}, {"step": "HCl* → HCl(g)", "times": "5", "rev-vdW-DF2": [0.34, 0.34, 10.9, 11.4, 11.7], "r²SCAN+rVV10": [0.43, 0.43, 10.0, 10.6, 11.1], "optB88-vdW": [0.35, 0.35, 10.8, 11.3, 11.6], "RPBE": [-0.07, 0.0, 13.0, 13.1, 13.1], "log10_prefactor": 14.4}, {"step": "W* → W(s)", "reaction_energy_eV": {"rev-vdW-DF2": -1.3, "r²SCAN+rVV10": -1.36, "optB88-vdW": -1.22, "RPBE": -1.2}}]}, {"dose": "H2", "sum": "5/2 H2(g) → 5 H*", "steps": [{"step": "H2(g) → H2*", "times": "5/2", "rev-vdW-DF2": [-0.43, 0.0, 5.8, 5.7, 5.7], "r²SCAN+rVV10": [-0.58, 0.0, 5.8, 5.7, 5.7], "optB88-vdW": [-0.37, 0.0, 5.8, 5.7, 5.7], "RPBE": [-0.25, 0.0, 5.8, 5.7, 5.7]}, {"step": "H2* → 2 H*", "times": "5/2", "rev-vdW-DF2": [-1.03, 0.04, 13.0, 13.1, 13.0], "r²SCAN+rVV10": [-1.21, 0.02, 13.0, 13.1, 13.1], "optB88-vdW": [-1.0, 0.06, 12.9, 12.9, 12.9], "RPBE": [-1.01, 0.05, 13.0, 13.0, 13.0], "bonds_at_the_saddle": "H–H 1.05 Å", "log10_prefactor": 13.4}]}]}, "competing_reactions": {"fastest_steps_of_each_reactant_and_ligand": {"WCl5*": [{"step": "WCl5* → WCl4* + Cl*, with no saddle by assumption", "values": "as above"}, {"step": "WCl5* → WCl4* + Cl*", "rev-vdW-DF2": [-0.87, 0.1, 11.7, 11.9, 12.0], "r²SCAN+rVV10": [-0.96, 0.07, 12.1, 12.2, 12.3], "optB88-vdW": [-0.84, 0.11, 11.6, 11.8, 12.0], "RPBE": [-0.74, 0.13, 11.4, 11.6, 11.8], "bonds_at_the_saddle": "W–Cl 2.78 Å", "log10_prefactor": 12.8}, {"step": "WCl5* + H* → WCl4* + HCl*", "note": "Its top isn't a converged saddle, but is held where a learned potential's was.", "rev-vdW-DF2": [1.51, -5.0], "r²SCAN+rVV10": [1.68, 2.44, -10.7, -6.0, -2.8], "optB88-vdW": [1.48, 2.29, -9.0, -4.7, -1.6], "RPBE": [1.44, 2.26, -8.7, -4.4, -1.4], "log10_prefactor": 15.4}, {"step": "WCl5* → WCl5(g)", "rev-vdW-DF2": [5.7, 5.7, -41.7, -31.3, -24.0], "r²SCAN+rVV10": [6.14, 6.14, -46.4, -35.2, -27.3], "optB88-vdW": [5.54, 5.54, -40.0, -29.9, -22.8], "RPBE": [3.6, 3.6, -19.3, -12.8, -8.3], "log10_prefactor": 18.8}], "O2*": [{"step": "O2* → 2 O*, with no saddle by assumption", "note": "Many starts of O2* fell apart as they relaxed on the learned potential PET-MAD, so the simulation lets it split and rejoin with no saddle, beside any path that has one. DFT didn't test that.", "reaction_energy_eV": {"rev-vdW-DF2": -6.97, "r²SCAN+rVV10": -7.58, "optB88-vdW": -6.98, "RPBE": -6.43}}, {"step": "O2* → 2 O*", "rev-vdW-DF2": [-6.97, 0.11, 11.4, 11.6, 11.7], "r²SCAN+rVV10": [-7.58, 0.09, 11.6, 11.8, 11.9], "optB88-vdW": [-6.98, 0.1, 11.5, 11.6, 11.8], "RPBE": [-6.43, 0.18, 10.6, 10.9, 11.2], "bonds_at_the_saddle": "O–O 1.30 Å", "log10_prefactor": 12.5}, {"step": "O2* → O2(g)", "rev-vdW-DF2": [1.62, 1.62, -0.9, 2.0, 4.0], "r²SCAN+rVV10": [1.41, 1.41, 1.3, 3.8, 5.5], "optB88-vdW": [1.65, 1.65, -1.2, 1.7, 3.7], "RPBE": [1.17, 1.17, 3.9, 5.9, 7.3], "log10_prefactor": 16.2}], "H2*": [{"step": "H2* → 2 H*", "values": "as above"}, {"step": "H2* → H2(g)", "rev-vdW-DF2": [0.43, 0.43, 10.3, 11.0, 11.5], "r²SCAN+rVV10": [0.58, 0.58, 8.8, 9.7, 10.4], "optB88-vdW": [0.37, 0.37, 11.0, 11.5, 11.9], "RPBE": [0.25, 0.25, 12.2, 12.6, 12.8], "log10_prefactor": 14.8}]}, "the_precursor_alone": {"about": "One dose and purge of the precursor on the clean face at 400 °C, in rev-vdW-DF2's simulation.", "gases_given_off_less_taken_up_per_nm2": {"WCl5(g)": -5.9, "WCl4(g)": 4.0, "Cl2(g)": 1.4}, "left_on_each_nm2": {"Cl*": 10}, "doubt": "For its gases to leave at 400 °C, the model's crowding has to weaken their binding: WCl4's by at least 2.8 eV and Cl2's by at least 3.4 eV. On a real face they may stay, or react in another way.", "one_of_its_routes": "WCl5(g) → WCl4(g) + Cl*", "steps": [{"step": "WCl5(g) → WCl5*", "values": "as above"}, {"step": "WCl5* → WCl4* + Cl*, with no saddle by assumption", "values": "as above"}, {"step": "WCl4* → WCl4(g)", "rev-vdW-DF2": [5.45, 5.45, -38.6, -28.6, -21.7], "r²SCAN+rVV10": [5.6, 5.6, -40.1, -29.9, -22.8], "optB88-vdW": [5.3, 5.3, -36.9, -27.3, -20.5], "RPBE": [3.36, 3.36, -16.3, -10.2, -6.0], "log10_prefactor": 19.3}]}, "by_thermodynamics": {"about": "Each reactant's most favourable overall reaction by itself or with the film, whatever its rate, among the calculated solids and this network's gases, by rev-vdW-DF2's free energy at 300 °C.", "WCl5": "none", "O2": {"reaction": "0.7234 W(s) + O2(g) → 0.04255 W17O47(s)", "electronic energy, and free energy at 200, 300 and 400 °C with each gas at 1 bar, in eV": {"rev-vdW-DF2": [-6.19, -5.28, -5.1, -4.92], "r²SCAN+rVV10": [-6.32, -5.42, -5.24, -5.06], "optB88-vdW": [-6.47, -5.56, -5.38, -5.2], "RPBE": [-5.42, -4.51, -4.33, -4.15]}, "agreement": "The functionals agree on the sign at 300 °C, where they differ by up to 1.05 eV, or 21% of its mean size."}, "H2": "none"}, "decomposition_in_the_gas": {"method": "Single points in Gaussian bases in our DFT code, on PBE0-D3(BJ) structures, for the single steps that a search with the learned potential OrbMol-v2 found likeliest. Saddles have transition-state theory's rates, and bonds that break without one a ceiling, from rejoining at every collision. The rates are for 10 Pa of the vapour in 100 Pa of N2, and are forward ones alone, so less is lost where the products rejoin. Surfaces, chains and routes of several steps aren't counted, and can be far faster. Against 5 measured rates of silanes' and aluminium alkyls' eliminations at high pressure, the rates were off by a mean factor of 18.1 in ωB97M-V, 19.8 in PBE0-D3(BJ) and 86.0 in r²SCAN-D4. As free-energy barriers, in ωB97M-V, 8 differences between them of over 0.2 eV (0.68 on average) were 29% off, and 100% had the right sign. So ωB97M-V missed our pass mark (tenfold, with differences under 50% off and 85% right in sign). No transition metal's rate was checked, nor the slowing at low pressure. These rates aren't in the simulation.", "WCl5": {"fastest_at_400_°C": "WCl5 → WCl4 + Cl", "log10 of a ceiling on the calculated channels' forward rate per second at 200, 300 and 400 °C": {"ωB97M-V": [-11.3, -6.5, -3.4], "PBE0-D3(BJ)": [-12.7, -7.7, -4.2], "r²SCAN-D4": [-14.1, -8.8, -5.2], "ωB97M(2)": [-12.9, -7.8, -4.4], "CCSD(T)": [-11.7, -6.9, -3.6]}}, "O2": {"fastest_at_400_°C": "O2 → 2 O", "log10 of a ceiling on the calculated channels' forward rate per second at 200, 300 and 400 °C": {"ωB97M-V": [-48.3, -38.7, -32.0], "PBE0-D3(BJ)": [-49.1, -39.4, -32.5], "r²SCAN-D4": [-51.4, -41.2, -34.1], "ωB97M(2)": [-47.9, -38.4, -31.7], "CCSD(T)": [-45.8, -36.6, -30.2]}}, "H2": {"fastest_at_400_°C": "H2 → 2 H", "log10 of a ceiling on the calculated channels' forward rate per second at 200, 300 and 400 °C": {"ωB97M-V": [-39.8, -31.6, -25.8], "PBE0-D3(BJ)": [-38.0, -30.1, -24.5], "r²SCAN-D4": [-39.4, -31.3, -25.6], "ωB97M(2)": [-39.8, -31.6, -25.8], "CCSD(T)": [-40.2, -31.9, -26.1]}}}}, "simulated_growth": {"about": "Simulated every 25 °C. Growth is the metal's atoms a nm² in the last cycle, and counts from 0.15. It's unlimited, as in chemical vapour deposition, if it's over 30 or if a dose of the precursor by itself still deposits over a quarter as much after 200 to 1,900 s of it, on the shared steps, which lack any traps or routes that this cycle's add. That deposit may then still be changing, by tenfold or more. What one reactant deposits otherwise is named at about that share, and etching is a net loss of the metal. Such rates assume an endless supply of gas. Self-limited growth needn't be saturated, since the cycle may clear the residues that stop a reactant by itself. A window is where growth is self-limited, the metal's share of the deposit is within 9 at.% of the film's, the precursor doesn't go on depositing with its residues, and no foreign solid is named. One is named only if it's favoured at the end of every dose (in unlimited growth, of the precursor's), among the elements and the incomplete set of compounds, nearly all binary, that were calculated. The face also has to hold over one atom a nm² of each of its foreign elements, even if only in whole ligands, so a solid may be favoured within a window too. Of several, the one that gains most for each of its atoms is named, though another may be more stable. All four functionals put every checked deposition from a halide, a carbonyl or RuO4 too far uphill, by about half of its enthalpy's mean size, so a lack of growth, or etching, may be false even where they agree.", "doubt": "WCl4 leaves as fast as its vapour pressure in the model allows at 125 °C in rev-vdW-DF2; 75 °C in r²SCAN+rVV10; 150 °C in optB88-vdW. That rate is an upper bound, and the pressure can be several powers of ten off, so any etching, onset or end of growth there is unsure. Near or below the simulated amounts of O*, DFT's layers rebuild the face or react, so their saturation is unsure, and a real face may go on reacting.", "rev-vdW-DF2": {"outcomes": {"50 to 475 °C": "no growth of W, with solid W17O47 favoured", "500 to 525 °C": "no growth of W", "550 to 650 °C": "etching"}, "°C": [100, 150, 200, 250, 300, 350, 400], "W in a cycle": [0, 0, 0, 0, 0, 0, 0], "W from the precursor alone": [0, 0, 0, 0, 0, 0, 0], "at_400_°C_where_the_cycles_give_no_growth": {"left_on_each_nm2": {"O*": 14}}}, "r²SCAN+rVV10": {"outcomes": {"50 °C": "no growth of W, with solid W17O47 favoured", "75 °C": "no growth of W, with solid WO3 favoured", "100 °C": "no growth of W, with solid W17O47 favoured", "125 °C": "no growth of W, with solid WO3 favoured", "150 to 475 °C": "no growth of W, with solid W17O47 favoured", "500 to 575 °C": "no growth of W", "600 to 650 °C": "etching"}, "°C": [100, 150, 200, 250, 300, 350, 400], "W in a cycle": [0, 0, 0, 0, 0, 0, 0], "W from the precursor alone": [0, 0, 0, 0, 0, 0, 0], "at_400_°C_where_the_cycles_give_no_growth": {"left_on_each_nm2": {"O*": 14}}}, "optB88-vdW": {"outcomes": {"50 to 550 °C": "no growth of W, with solid W17O47 favoured", "575 to 650 °C": "etching"}, "°C": [100, 150, 200, 250, 300, 350, 400], "W in a cycle": [0, 0, 0, 0, 0, 0, 0], "W from the precursor alone": [0.0057, 0.015, 0, 0, 0, 0, 0], "at_400_°C_where_the_cycles_give_no_growth": {"left_on_each_nm2": {"O*": 14}}}, "RPBE": {"outcomes": {"50 to 175 °C": "no growth of W, with solid WO3 favoured", "200 to 475 °C": "no growth of W, with solid W17O47 favoured", "500 to 650 °C": "no growth of W"}, "°C": [100, 150, 200, 250, 300, 350, 400], "W in a cycle": [0, 0, 0, 0, 0, 0, 0], "W from the precursor alone": [0, 0, 0, 0, 0, -0.014, -0.4], "at_400_°C_where_the_cycles_give_no_growth": {"left_on_each_nm2": {"O*": 14}}}, "rev-vdW-DF2, if every adsorbate crowds every other": {"50 to 650 °C": "no growth of W, with solid W17O47 favoured"}, "rev-vdW-DF2, if a metal atom can join or leave the film with one halogen, as at a kink": {"50 to 475 °C": "no growth of W, with solid W17O47 favoured", "500 to 525 °C": "no growth of W", "550 to 650 °C": "etching"}}, "one_simulated_cycle": {"about": "Cycle 3 of rev-vdW-DF2's simulation at 400 °C, on each nm². Only the largest amounts are given.", "doses": [{"dose": "WCl5", "gases_given_off_less_taken_up": {}, "left_after_its_purge": {"O*": 14}}, {"dose": "O2", "gases_given_off_less_taken_up": {"O2(g)": -2.6}, "left_after_its_purge": {"O*": 19}}, {"dose": "H2", "gases_given_off_less_taken_up": {"H2(g)": -5.2, "H2O(g)": 5.2}, "left_after_its_purge": {"O*": 14}}]}, "simulated_window_up_to_400_°C": {"rev-vdW-DF2": "none", "r²SCAN+rVV10": "none", "optB88-vdW": "none", "RPBE": "none", "agreement": "No functional has one.", "rev-vdW-DF2, if every adsorbate crowds every other": "none", "rev-vdW-DF2, if the steps whose tops weren't found have no barrier": "none", "rev-vdW-DF2, if a metal atom can join or leave the film with one halogen, as at a kink": "none"}}